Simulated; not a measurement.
{"material": "amorphous SiO₂/largely crystalline HfO₂ with an oxide layer of 75% P and 25% Po", "family": "dipole layers between amorphous silica and largely crystalline hafnia", "design": {"dopant": "P", "codopant": "Po", "share": 25}, "added_cations_1e14_per_cm2": {"P": 5.44, "Po": 1.81}, "method": "Learned potentials made this structure. NEP89 quenched the two films, and PET-MAD relaxed them, and then, with every mass set to 25 u, melted the middle of the stack at 5000 K, held it at 3200 K for 4.5 ps, cooled it to 1400 K in 9 ps and then to 100 K, and relaxed it. r²SCAN at 500 eV (PAW, Γ point, dipole correction) then relaxed it for up to 12 steps, towards 0.12 eV/Å. Atoms tagged 0 stayed where the potentials put them, and those tagged 2 moved as one body. The undoped stacks' and crystalline oxides' values were calculated beforehand in the DFT code, with the same PAW files. A threshold shift is the vacuum step of a blank, which is the same stack with a layer of HfO₂, less this stack's. In trials with P alone, no chain of bonds joined the silica to the hafnia in 3 of 16 cells. The shift of such a cell is that of two separate faces with the oxide between them, and not of a bonded gate stack.", "check_against_measurements": "This method missed its check: for six elements, differences between mean shifts were 0.32 V off, where 0.25 was allowed and predicting no change gives 0.44. That supports a large change's direction, and not its size. The other quantities are unchecked. No measured shift was compared for P. No measured shift was compared for Po.", "limits": "There is no silicon channel, gate metal or fixed charge, and the layer was put at the interface by hand. The potentials have no explicit long-range electrostatics. PET-MAD's energies favour large dipoles more than r²SCAN's do, so it probably exaggerates differences between layers. The slab's free faces can set its gap. The melt's height is fixed by an assumed volume for each oxide, which the added thickness mostly repeats.", "note": "This is one small glass. Its step scatters from glass to glass by 0.6 to 1.2 V, depending on the layer, so only the mean of many is a prediction. A state's shares are as the DFT code divides it among the atoms, and another division would give other shares.", "zero_of_the_shifts": "The blank only adds HfO₂ to HfO₂, which should shift nothing, yet its vacuum step lies 0.26 ± 0.05 V from that of the stack with no layer, for an unknown cause. So the zero of these shifts is unsure by about that much, and those from the blank were mostly more negative than the measured ones.", "threshold_shift_of_all_cells_V": {"mean": -1.216, "standard_error": 0.086, "cells": 121, "mean_from_the_stack_with_no_layer": -0.967}, "r2SCAN": {"vacuum_step_hafnia_less_silica_eV": -0.317, "slab_gap_eV": 1.271, "highest_filled_state_shares": {"Si": 0.0, "O": 0.95, "Hf": 0.05, "P": 0.01, "Po": 0.0}, "lowest_empty_state_shares": {"Si": 0.01, "O": 0.44, "Hf": 0.0, "P": 0.02, "Po": 0.53}, "threshold_shift_V": -0.535, "largest_force_left_eV_per_angstrom": 0.074, "dopants": {"P": {"effective_coordination_number": 3.88, "oxygen_bond_angstrom": 1.542, "share_of_its_oxygens_on_Si": 0.04, "share_of_its_oxygens_on_Hf": 0.67}, "Po": {"effective_coordination_number": 3.62, "oxygen_bond_angstrom": 2.082, "share_of_its_oxygens_on_Si": 0.0, "share_of_its_oxygens_on_Hf": 0.25}}, "Si_O_Si_bridges": 47, "oxygens_on_one_Si": 2, "O_O_bonds": 0}, "structure_from_the_learned_potentials": {"cell_angstrom": [10.5, 10.5, 30.0], "elements": "Si O Si O O O O O O Si O O O O Si Si O Si O Si O O O O Si O Si Si O O Si O O Si Si Si O O O Si O Si O O O Si Si Si Si O O O O O O O O O O O Si Si O O Si O O Si O O O O O O O Hf Hf O O Hf O O O Hf O O Hf O Hf O O Hf O Hf O O Hf Hf O O Hf O O Hf O O O O Hf Hf Hf O O O O O Hf O Hf O O O O O O O O Hf Hf O O O Hf Hf Hf O O O O O O Hf Hf O O O P O P O O O P P O O Po O O O O O O O O O Po P O P O", "tags": "000101000011010100011110011110011111011001010010000110010001110111100011112121111121212121212111112212112121222211122122222112111221221212221222111111111111111111111111111", "positions_angstrom": [[9.522, 5.212, 6.339], [1.116, 10.161, 7.55], [8.882, 2.516, 6.332], [1.506, 9.951, 11.667], [2.77, 6.05, 5.507], [7.975, 2.8, 12.438], [8.828, 3.955, 5.555], [6.67, 3.954, 8.905], [2.35, 8.626, 5.625], [1.227, 9.735, 5.96], [0.388, 7.682, 12.422], [8.807, 6.09, 12.902], [7.623, 1.512, 6.065], [4.572, 8.334, 9.943], [9.323, 7.994, 6.279], [3.348, 4.433, 9.096], [2.025, 3.406, 5.244], [4.542, 7.228, 8.79], [2.175, 1.933, 7.295], [2.72, 0.422, 11.076], [8.729, 1.424, 10.355], [0.775, 1.854, 9.426], [2.423, 1.948, 11.49], [5.944, 7.46, 7.971], [6.15, 8.318, 6.591], [4.083, 10.298, 11.651], [9.344, 7.311, 12.005], [10.197, 8.086, 9.354], [2.776, 0.288, 9.456], [8.635, 5.38, 7.707], [1.447, 2.0, 5.838], [7.288, 9.681, 10.374], [6.024, 2.118, 10.916], [7.136, 9.43, 11.964], [8.993, 2.827, 11.171], [1.325, 2.815, 10.64], [1.71, 0.561, 5.117], [4.242, 3.124, 9.367], [5.818, 8.546, 12.258], [3.375, 7.465, 6.075], [9.518, 6.581, 5.497], [6.566, 1.906, 12.471], [7.717, 8.217, 6.171], [4.191, 5.778, 9.454], [3.365, 7.484, 7.7], [2.111, 4.739, 6.22], [1.575, 8.301, 11.495], [8.258, 4.146, 8.682], [6.875, 0.624, 7.231], [3.033, 4.495, 7.516], [9.944, 7.774, 7.785], [7.192, 0.375, 12.654], [0.053, 2.957, 11.646], [5.924, 9.937, 6.684], [8.842, 2.826, 7.93], [9.846, 9.628, 9.73], [4.935, 7.755, 5.62], [0.576, 4.932, 6.719], [10.242, 9.147, 5.591], [1.227, 7.904, 9.942], [8.486, 10.496, 9.638], [5.777, 2.66, 9.389], [5.98, 1.523, 8.224], [9.291, 7.158, 10.383], [4.408, 8.7, 11.491], [8.869, 4.109, 10.176], [8.521, 8.679, 12.447], [1.67, 0.915, 8.447], [10.326, 1.927, 5.96], [8.086, 10.448, 8.077], [2.007, 4.168, 10.034], [3.069, 7.883, 11.979], [8.382, 1.459, 21.09], [6.59, 0.022, 15.303], [1.46, 4.74, 24.879], [1.283, 10.497, 19.122], [8.466, 6.185, 23.348], [1.897, 4.289, 17.722], [10.044, 9.36, 19.097], [10.169, 7.891, 20.638], [10.329, 6.577, 19.129], [1.5, 1.092, 21.09], [6.709, 2.349, 22.873], [10.423, 2.52, 20.757], [1.454, 2.296, 24.816], [6.549, 6.69, 19.194], [3.209, 3.592, 24.455], [1.39, 6.488, 21.227], [6.71, 3.599, 24.459], [9.94, 4.211, 19.895], [4.964, 9.99, 24.875], [3.348, 2.186, 20.657], [10.207, 7.592, 22.858], [3.316, 7.779, 20.681], [7.093, 4.375, 20.279], [1.633, 8.916, 20.389], [8.409, 0.091, 19.378], [6.537, 2.581, 20.87], [6.714, 10.319, 23.062], [8.466, 9.997, 24.873], [5.01, 1.371, 15.605], [3.214, 5.063, 23.063], [3.251, 6.071, 19.425], [6.529, 8.016, 20.77], [10.21, 10.318, 23.052], [6.473, 2.48, 16.421], [3.208, 2.342, 22.867], [10.115, 1.279, 19.232], [4.964, 0.933, 23.353], [10.213, 8.846, 24.441], [1.461, 0.93, 23.34], [10.202, 2.346, 22.861], [4.778, 3.69, 21.045], [1.73, 3.6, 20.727], [8.546, 6.56, 21.086], [8.462, 2.304, 24.825], [4.964, 6.181, 23.352], [6.188, 9.873, 19.337], [3.215, 8.844, 24.445], [6.724, 7.597, 22.866], [3.217, 7.59, 22.863], [3.215, 10.315, 23.055], [4.958, 4.742, 24.883], [4.842, 8.88, 21.269], [8.292, 9.108, 20.774], [1.463, 7.549, 24.811], [5.048, 1.239, 21.304], [1.334, 5.227, 19.561], [8.447, 5.485, 19.178], [8.473, 7.553, 24.823], [6.712, 5.07, 23.07], [1.954, 1.889, 18.355], [8.461, 0.937, 23.347], [1.462, 6.176, 23.344], [5.089, 5.134, 19.662], [4.956, 2.299, 24.829], [4.1, 8.587, 18.75], [4.968, 7.55, 24.822], [8.463, 4.747, 24.88], [10.212, 5.063, 23.059], [4.863, 0.138, 17.336], [6.718, 8.847, 24.451], [10.209, 3.593, 24.451], [1.464, 9.99, 24.866], [1.212, 9.253, 14.717], [7.08, 8.562, 16.821], [7.322, 5.899, 13.564], [8.124, 0.234, 17.34], [4.726, 9.992, 18.719], [8.295, 3.675, 17.847], [7.113, 7.266, 14.366], [5.04, 6.403, 21.264], [6.891, 3.144, 17.727], [2.782, 3.038, 17.76], [3.832, 3.296, 18.9], [0.681, 1.006, 15.3], [10.078, 10.299, 13.956], [3.164, 0.312, 15.139], [6.36, 5.581, 12.506], [8.886, 9.461, 15.35], [1.703, 9.999, 17.106], [5.938, 4.384, 17.86], [3.626, 0.352, 19.47], [5.536, 2.043, 13.698], [3.528, 2.673, 16.479], [6.671, 2.076, 18.869], [6.756, 6.452, 16.33], [1.808, 10.423, 15.663], [7.443, 4.957, 14.795], [7.588, 9.853, 16.224], [8.461, 6.261, 17.247]]}, "structure_after_r2SCAN": {"cell_angstrom": [10.5, 10.5, 30.0], "elements": "Si O Si O O O O O O Si O O O O Si Si O Si O Si O O O O Si O Si Si O O Si O O Si Si Si O O O Si O Si O O O Si Si Si Si O O O O O O O O O O O Si Si O O Si O O Si O O O O O O O Hf Hf O O Hf O O O Hf O O Hf O Hf O O Hf O Hf O O Hf Hf O O Hf O O Hf O O O O Hf Hf Hf O O O O O Hf O Hf O O O O O O O O Hf Hf O O O Hf Hf Hf O O O O O O Hf Hf O O O P O P O O O P P O O Po O O O O O O O O O Po P O P O", "tags": "000101000011010100011110011110011111011001010010000110010001110111100011112121111121212121212111112212112121222211122122222112111221221212221222111111111111111111111111111", "positions_angstrom": [[9.522, 5.212, 6.339], [1.116, 10.161, 7.55], [8.882, 2.516, 6.332], [1.58, 9.963, 11.617], [2.77, 6.05, 5.507], [8.039, 2.824, 12.384], [8.828, 3.955, 5.555], [6.67, 3.954, 8.905], [2.35, 8.626, 5.625], [1.227, 9.735, 5.96], [0.422, 7.793, 12.416], [8.896, 6.106, 12.886], [7.623, 1.512, 6.065], [4.576, 8.35, 9.922], [9.323, 7.994, 6.279], [3.356, 4.438, 9.092], [2.025, 3.406, 5.244], [4.542, 7.228, 8.79], [2.175, 1.933, 7.295], [2.796, 0.442, 11.035], [8.777, 1.417, 10.327], [0.799, 1.856, 9.433], [2.482, 1.955, 11.467], [5.944, 7.46, 7.971], [6.15, 8.318, 6.591], [4.146, 10.308, 11.612], [9.379, 7.338, 11.994], [10.229, 8.083, 9.349], [2.817, 0.306, 9.417], [8.635, 5.38, 7.707], [1.447, 2.0, 5.838], [7.315, 9.646, 10.33], [6.059, 2.127, 10.859], [7.178, 9.431, 11.932], [9.053, 2.827, 11.136], [1.369, 2.82, 10.64], [1.71, 0.561, 5.117], [4.241, 3.124, 9.337], [5.859, 8.547, 12.233], [3.375, 7.465, 6.075], [9.518, 6.581, 5.497], [6.652, 1.929, 12.382], [7.717, 8.217, 6.171], [4.198, 5.782, 9.454], [3.365, 7.484, 7.7], [2.111, 4.739, 6.22], [1.637, 8.311, 11.454], [8.258, 4.146, 8.682], [6.875, 0.624, 7.231], [3.033, 4.495, 7.516], [9.944, 7.774, 7.785], [7.219, 0.399, 12.538], [0.1, 2.948, 11.638], [5.924, 9.937, 6.684], [8.842, 2.826, 7.93], [9.882, 9.628, 9.716], [4.935, 7.755, 5.62], [0.576, 4.932, 6.719], [10.242, 9.147, 5.591], [1.27, 7.9, 9.915], [8.51, 10.485, 9.63], [5.776, 2.667, 9.365], [5.98, 1.523, 8.224], [9.356, 7.14, 10.375], [4.456, 8.706, 11.477], [8.922, 4.109, 10.147], [8.568, 8.705, 12.39], [1.67, 0.915, 8.447], [10.326, 1.927, 5.96], [8.086, 10.448, 8.077], [2.02, 4.182, 10.028], [3.114, 7.888, 11.958], [8.9, 1.632, 20.838], [7.05, 0.134, 15.124], [1.985, 4.922, 24.623], [1.789, 10.646, 18.922], [8.99, 6.367, 23.093], [2.384, 4.425, 17.469], [10.559, 9.514, 18.876], [10.68, 8.041, 20.389], [10.84, 6.738, 18.859], [2.012, 1.269, 20.839], [7.233, 2.532, 22.617], [10.936, 2.687, 20.508], [1.978, 2.479, 24.561], [7.026, 6.842, 18.905], [3.734, 3.775, 24.2], [1.905, 6.642, 20.96], [7.235, 3.782, 24.204], [10.454, 4.362, 19.616], [5.488, 10.173, 24.62], [3.868, 2.351, 20.433], [10.732, 7.774, 22.602], [3.824, 7.929, 20.449], [7.599, 4.546, 20.009], [2.139, 9.071, 20.181], [8.932, 0.246, 19.159], [7.065, 2.753, 20.627], [7.238, 10.502, 22.807], [8.991, 10.179, 24.618], [5.407, 1.467, 15.483], [3.738, 5.246, 22.808], [3.761, 6.221, 19.159], [7.028, 8.181, 20.525], [10.734, 10.501, 22.796], [6.932, 2.579, 16.192], [3.733, 2.524, 22.612], [10.629, 1.43, 18.999], [5.488, 1.116, 23.098], [10.738, 9.028, 24.186], [1.986, 1.113, 23.085], [10.726, 2.528, 22.606], [5.296, 3.858, 20.795], [2.241, 3.762, 20.443], [9.056, 6.713, 20.804], [8.986, 2.486, 24.569], [5.488, 6.364, 23.096], [6.68, 10.044, 19.135], [3.739, 9.027, 24.19], [7.248, 7.78, 22.611], [3.741, 7.773, 22.607], [3.74, 10.498, 22.799], [5.482, 4.925, 24.628], [5.348, 9.038, 21.036], [8.8, 9.264, 20.539], [1.987, 7.731, 24.555], [5.58, 1.421, 21.043], [1.844, 5.393, 19.299], [8.973, 5.629, 18.913], [8.997, 7.736, 24.568], [7.237, 5.252, 22.814], [2.442, 2.002, 18.065], [8.986, 1.12, 23.091], [1.987, 6.359, 23.089], [5.582, 5.28, 19.418], [5.481, 2.482, 24.574], [4.609, 8.72, 18.542], [5.493, 7.732, 24.566], [8.987, 4.93, 24.625], [10.736, 5.246, 22.804], [5.315, 0.276, 17.167], [7.243, 9.029, 24.196], [10.733, 3.776, 24.196], [1.989, 10.173, 24.61], [1.641, 9.202, 14.578], [7.413, 8.715, 16.718], [7.387, 5.965, 13.554], [8.616, 0.348, 17.123], [5.215, 10.131, 18.551], [8.79, 3.814, 17.554], [7.215, 7.348, 14.304], [5.557, 6.57, 20.994], [7.39, 3.278, 17.464], [3.256, 3.171, 17.518], [4.329, 3.418, 18.635], [1.119, 0.98, 15.077], [10.509, 10.204, 13.866], [3.603, 0.302, 14.947], [6.459, 5.656, 12.459], [9.289, 9.422, 15.225], [2.168, 10.033, 16.928], [6.437, 4.531, 17.595], [4.106, 0.484, 19.286], [5.644, 2.137, 13.59], [3.982, 2.815, 16.218], [7.18, 2.238, 18.626], [7.059, 6.606, 16.333], [2.26, 10.411, 15.481], [7.487, 5.029, 14.777], [8.0, 9.942, 16.072], [8.88, 6.415, 16.991]]}, "run_times": ["melt and quench of 2 cells with the learned potential PET-MAD, 64 runs (171 atoms): 2,550 to 6,141 s each on 4 vCPUs (AMD EPYC, Intel Xeon).", "r²SCAN relaxation, 126 runs (171 atoms): 370 to 3,231 s each on 16 vCPUs (AMD EPYC, Intel Xeon).", "HSE06 single point, 4 runs (171 atoms): 713 to 1,000 s each on 16 vCPUs (AMD EPYC)."]}